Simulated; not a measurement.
{"formula": "La2Ti3O9", "space_group": "P-1", "property": "Seebeck coefficient against doping and temperature", "of": {"carriers": "holes"}, "method": {"name": "Boltzmann equation at a constant relaxation time, on HSE06's bands with spin–orbit coupling, as our own script fitted them to its levels and r²SCAN's", "program": "The DFT code and BoltzTraP2 26.3.1", "known_error": "In our only tests with gaps over 1 eV in r²SCAN, on three oxides and TiCoSb, whose gaps reach 2.2 eV, it fell short of all 14 measured coefficients, typically by a third."}, "notes": ["BoltzTraP2 interpolated the bands from 188 k-points that symmetry leaves distinct, and misses further points near the edges by about 1 meV.", "Each mass is that of one parabolic band with as many holes and the same conductivity or Seebeck coefficient.", "The values without an axis are for grains of all orientations side by side. In so low a symmetry the axes are the conductivity's principal ones, which are found anew at each doping and temperature.", "While one sign of carrier conducts, the coefficient depends on how the relaxation time changes with energy, and not on its length. The second set of values has scattering in proportion to the density of states, which in doped crystals missed measurements by more, nearly always falling short, and sometimes had the wrong sign.", "Doping only moves the Fermi level in the static crystal's bands, which is crude at 10²¹ per cm³. Phonon drag and polarons are left out, and whether the crystal can be so doped or so heated isn't calculated.", "The remaining notes are on the crystal's structure and ground state.", "In a wide-gap oxide of Ti, V, Nb, Ta, Mo or W, the gap in r²SCAN is typically 0 to 15% below the measured edge of absorption, by our tests."], "caution": "Some of these results are doubtful; see the notes after them.", "structure": {"cell": {"a": 5.839, "b": 7.977, "c": 8.858, "alpha": 108.43, "beta": 107.52, "gamma": 90.92}, "sites": [["La", "2i", 0.1206, 0.1924, 0.2147], ["La", "2i", 0.1937, 0.8171, 0.4193], ["Ti", "2i", 0.2378, 0.5218, 0.0058], ["Ti", "2i", 0.343, 0.4946, 0.6566], ["Ti", "2i", 0.424, 0.078, 0.8505], ["O", "2i", 0.005, 0.6703, 0.0555], ["O", "2i", 0.1191, 0.0055, 0.6908], ["O", "2i", 0.1572, 0.5655, 0.7953], ["O", "2i", 0.1448, 0.3072, 0.4988], ["O", "2i", 0.286, 0.9958, 0.0018], ["O", "2i", 0.3457, 0.5408, 0.2395], ["O", "2i", 0.4222, 0.6771, 0.6017], ["O", "2i", 0.4217, 0.9757, 0.3115], ["O", "2i", 0.4449, 0.3241, 0.9324]], "relaxed_in": "r²SCAN", "starting_structure": "a calculated one from the Materials Project"}, "values": {"net_doping_per_cm3": [1e+18, 1e+19, 1e+20, 1e+21], "seebeck_coefficient_microvolt_per_K": {"300 K": [683, 485, 288, 101], "600 K": [751, 552, 354, 160], "900 K": [796, 598, 400, 205]}, "seebeck_coefficient_with_scattering_by_density_of_states_microvolt_per_K": {"300 K": [639, 441, 244, 53], "600 K": [709, 511, 313, 118], "900 K": [755, 557, 359, 163]}, "seebeck_coefficient_by_axis_microvolt_per_K": {"best conducting": {"300 K": [664, 466, 268, 76], "600 K": [727, 529, 331, 139], "900 K": [779, 580, 383, 198]}, "second": {"300 K": [707, 509, 311, 119], "600 K": [766, 568, 369, 168], "900 K": [800, 602, 402, 196]}, "third": {"300 K": [764, 566, 373, 182], "600 K": [824, 625, 427, 225], "900 K": [851, 652, 454, 254]}}, "conductivity_over_relaxation_time_1e18_per_ohm_m_s": {"300 K": [0.0072, 0.072, 0.71, 5.7], "600 K": [0.0046, 0.046, 0.45, 3.8], "900 K": [0.0032, 0.032, 0.31, 2.8]}, "conductivity_over_relaxation_time_by_axis_1e18_per_ohm_m_s": {"best conducting": {"300 K": [0.014, 0.14, 1.3, 9.2], "600 K": [0.0072, 0.072, 0.7, 5.5], "900 K": [0.0045, 0.045, 0.45, 3.9]}, "second": {"300 K": [0.007, 0.07, 0.7, 6.6], "600 K": [0.0052, 0.052, 0.51, 4.5], "900 K": [0.0038, 0.038, 0.37, 3.3]}, "third": {"300 K": [0.0011, 0.011, 0.11, 1.4], "600 K": [0.0013, 0.013, 0.13, 1.3], "900 K": [0.0012, 0.012, 0.12, 1.2]}}, "fermi_level_below_the_valence_band_top_eV": {"300 K": [-0.15, -0.09, -0.03, 0.05], "600 K": [-0.36, -0.24, -0.12, 0.01], "900 K": [-0.59, -0.41, -0.23, -0.04]}, "conductivity_mass_in_electron_masses": {"300 K": [3.9, 3.9, 4.0, 4.9], "600 K": [6.2, 6.2, 6.3, 7.4], "900 K": [8.9, 8.9, 9.0, 10]}, "seebeck_mass_in_electron_masses": {"300 K": [4.3, 4.3, 4.3, 3.6], "600 K": [3.7, 3.7, 3.6, 3.4], "900 K": [3.5, 3.5, 3.5, 3.3]}, "highest_power_factor_over_relaxation_time_1e10_W_per_m_K2_s": {"300 K": 7.9, "600 K": 10, "900 K": 12}, "doping_at_that_power_factor_per_cm3": {"300 K": 4e+20, "600 K": 7e+20, "900 K": 1e+21}, "seebeck_coefficient_at_that_power_factor_microvolt_per_K": {"300 K": 176, "600 K": 192, "900 K": 205}, "gap_of_these_bands_eV": 4.23}, "ground_state": {"method": "r²SCAN", "program": "dft", "energy_above_hull_meV_per_atom": 46, "magnetic_order": "none"}, "notes_on_the_results": {"notes": ["The bands are r²SCAN's, corrected by a fit to HSE06's own levels at 37 k-points. Near the edges the fit misses a point that is left out of it by about 4 meV, on average.", "The bands have a gap of 4.23 eV, against a gap of 3.07 eV in r²SCAN with spin–orbit coupling. HSE06 places f bands only roughly, so these results would be unreliable if the narrow f bands of La lay near a band edge, which this calculation doesn't tell.", "Within 0.3 eV of their top, the valence bands have maxima at the zone-boundary point k = (0, 0, 0.5) (one valley), at a point near k = (0.39, −0.17, 0.27) (2 valleys, 0.06 eV lower), at a point near k = (0.42, 0.17, −0.12) (2 valleys, 0.15 eV lower), at Γ (one valley, 0.16 eV lower) and further off at other points. Here k is in the reciprocal axes of the conventional cell. Valleys with a barrier of under 15 meV between them count as one.", "The highest power factor is sought among the dopings of 10¹⁷ to 10²¹ per cm³ that give the coefficient the carriers' own sign, and leave the Fermi level within 0.5 eV of the gap. At 900 K it is still rising at one of those limits.", "The remaining notes are on the crystal's structure and ground state.", "Another structure of this formula, one from the Materials Project in space group C2, lies 16 meV per atom below the crystal."]}, "run_times": {"this_property": ["r²SCAN+SOC single point with band energies, 7 runs (28 atoms, 36 k-points): from 27 s (bands at 7 k-points) to 66 s (bands at 58 k-points) on 16 vCPUs (AMD EPYC), summing to 5.5 min.", "Gaussian-process model of a hybrid's correction to the bands, 3 runs: 1 to 2 s each on 4 vCPUs (AMD EPYC), summing to 5 s.", "HSE06+SOC single point with band energies, 5 runs (28 atoms, 12 k-points, bands at 6 k-points, light settings): 73 s to 3.1 min each on 32 vCPUs, summing to 11 min.", "BoltzTraP2, band interpolation and Boltzmann transport (28 atoms, 23 bands, 188 irreducible k-points): 6 s on 4 vCPUs (AMD EPYC).", "BoltzTraP2, band interpolation and search for valleys (28 atoms, 23 bands, 188 irreducible k-points): 2 s on 4 vCPUs (AMD EPYC).", "Together these used 7.4 vCPU-hours."]}}